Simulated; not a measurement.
{"formula": "Ca2ZrTiO6", "space_group": "P2_1/c", "property": "phonon spectrum", "method": {"name": "harmonic phonons by finite displacements in r²SCAN", "program": "The DFT code for the forces and phonopy 4.13 for the interpolation, with our own scripts for the force constants and sums", "known_error": "In our tests of r²SCAN on insulators without moments, the highest optical frequency at Γ, without any longitudinal shift, was typically 1.3% from the measured one (91 crystals) and the entropy at 298 K 1.2% (62), with nine in ten within about 6 and 4%, but one soft polar mode was 30% too low."}, "notes": ["The force constants are from frozen waves at 8 distinct wavevectors, on a superlattice that is at least 10 Å across.", "The LO–TO splitting is from Born charges and ε∞ found by perturbation theory with r²SCAN.", "The sums over the modes are given whether or not the crystal survives to each temperature, and leave out anharmonicity and thermal expansion.", "An instability between the calculated wavevectors could be missed, as could a weak one to a uniform strain.", "The Debye temperature is that of a Debye spectrum with the same mean frequency, and can lie far from the usual one, which rests on the sound waves.", "The dispersion's lines are in the reciprocal axes of the conventional cell, and run from Γ up to the wave that doubles the primitive cell. A point with * is interpolated, which is least sure for the lowest branches, and can make a real mode imaginary. At ζ = 0 the longitudinal modes have their shift for that direction.", "Wavevectors q are in the reciprocal axes of the conventional cell.", "The remaining notes are on the crystal's structure and ground state.", "In a wide-gap oxide of Ti, V, Nb, Ta, Mo or W, the gap in r²SCAN is typically 0 to 15% below the measured edge of absorption, by our tests."], "structure": {"cell": {"a": 5.47, "b": 5.62, "c": 9.523, "beta": 124.81}, "sites": [["Ca", "4e", 0.2623, 0.0491, 0.7501], ["Zr", "2a", 0, 0, 0], ["Ti", "2d", 0.5, 0, 0.5], ["O", "4e", 0.1645, 0.0303, 0.2582], ["O", "4e", 0.2601, 0.6975, 0.0487], ["O", "4e", 0.3556, 0.2119, 0.0503]], "relaxed_in": "r²SCAN", "starting_structure": "a calculated one from the Alexandria database"}, "values": {"has_imaginary_modes": false, "highest_frequency_cm-1": 789, "optical_frequencies_at_gamma_cm-1": [111, 116, 139, 140, 145, 145, 150, 165, 175, 184, 186, 186, 188, 196, 196, 202, 203, 210, 218, 229, 234, 249, 258, 272, 277, 280, 288, 291, 310, 322, 333, 343, 360, 368, 369, 372, 372, 382, 441, 442, 443, 445, 445, 450, 477, 481, 495, 505, 506, 521, 522, 522, 529, 533, 727, 762, 789], "frequencies_at_zone_boundary_cm-1": {"q = (0, 0, 1/2)": [84, 84, 91, 91, 129, 129, 156, 156, 160, 160, 179, 179, 187, 187, 191, 191, 193, 193, 203, 203, 233, 233, 247, 247, 260, 260, 268, 268, 289, 289, 321, 321, 330, 330, 336, 336, 368, 368, 382, 382, 434, 434, 443, 443, 465, 465, 484, 484, 489, 489, 505, 505, 513, 513, 527, 527, 739, 739, 778, 778], "q = (1/2, 1/2, 1/2)": [92, 92, 99, 99, 126, 126, 134, 134, 150, 150, 154, 154, 165, 165, 189, 189, 212, 212, 216, 216, 230, 230, 256, 256, 258, 258, 272, 272, 291, 291, 305, 305, 322, 322, 362, 362, 371, 371, 384, 384, 428, 428, 434, 434, 449, 449, 482, 482, 493, 493, 498, 498, 527, 527, 534, 534, 727, 727, 763, 763], "q = (1/2, 0, 0)": [99, 106, 108, 120, 125, 127, 135, 143, 147, 152, 156, 171, 195, 196, 201, 205, 222, 224, 237, 237, 246, 246, 258, 267, 268, 274, 291, 298, 298, 316, 321, 321, 329, 339, 349, 353, 366, 372, 382, 383, 394, 395, 404, 405, 479, 479, 491, 493, 497, 499, 505, 510, 513, 519, 529, 530, 759, 762, 764, 767], "q = (0, 1/2, 1/2)": [103, 103, 118, 118, 125, 125, 143, 143, 144, 144, 167, 167, 203, 203, 218, 218, 226, 226, 233, 233, 261, 261, 274, 274, 277, 277, 294, 294, 299, 299, 313, 313, 325, 325, 342, 342, 380, 380, 387, 387, 398, 398, 409, 409, 474, 474, 494, 494, 496, 496, 504, 504, 518, 518, 529, 529, 762, 762, 768, 768], "q = (0, 1/2, 0)": [109, 109, 117, 117, 123, 123, 138, 138, 163, 163, 167, 167, 179, 179, 210, 210, 218, 218, 223, 223, 241, 241, 253, 253, 270, 270, 299, 299, 308, 308, 317, 317, 332, 332, 346, 346, 358, 358, 388, 388, 411, 411, 423, 423, 478, 478, 489, 489, 497, 497, 500, 500, 513, 513, 532, 532, 752, 752, 767, 767], "q = (1/2, 0, 1/2)": [109, 109, 112, 112, 124, 124, 138, 138, 152, 152, 155, 155, 193, 193, 204, 204, 215, 215, 234, 234, 240, 240, 252, 252, 260, 260, 274, 274, 317, 317, 322, 322, 323, 323, 347, 347, 374, 374, 382, 382, 405, 405, 412, 412, 473, 473, 494, 494, 497, 497, 507, 507, 519, 519, 526, 526, 750, 750, 768, 768], "q = (1/2, 1/2, 0)": [117, 117, 120, 120, 130, 130, 134, 134, 147, 147, 149, 149, 168, 168, 179, 179, 218, 218, 225, 225, 236, 236, 245, 245, 286, 286, 294, 294, 299, 299, 306, 306, 349, 349, 362, 362, 367, 367, 394, 394, 403, 403, 408, 408, 466, 466, 470, 470, 507, 507, 513, 513, 520, 520, 527, 527, 745, 745, 755, 755]}, "dispersion_cm-1": {"(ζ, 0, 0)": {"ζ = 0": [0, 0, 0, 111, 126, 140, 143, 145, 145, 150, 165, 175, 186, 186, 188, 193, 196, 202, 203, 209, 218, 229, 234, 249, 258, 265, 277, 279, 288, 291, 308, 322, 333, 335, 343, 360, 368, 370, 372, 381, 441, 442, 443, 445, 445, 450, 475, 479, 481, 495, 505, 510, 521, 522, 529, 533, 727, 744, 762, 789], "ζ = 1/4*": [77, 82, 104, 119, 126, 127, 144, 150, 153, 154, 163, 175, 176, 189, 196, 201, 204, 214, 217, 221, 231, 248, 249, 259, 259, 270, 278, 282, 302, 307, 310, 323, 325, 339, 339, 355, 357, 359, 370, 384, 418, 421, 422, 437, 468, 471, 479, 489, 494, 494, 509, 516, 516, 520, 527, 527, 743, 744, 763, 786], "ζ = 1/2": [99, 106, 108, 120, 125, 127, 135, 143, 147, 152, 156, 171, 195, 196, 201, 205, 222, 224, 237, 237, 246, 246, 258, 267, 268, 274, 291, 298, 298, 316, 321, 321, 329, 339, 349, 353, 366, 372, 382, 383, 394, 395, 404, 405, 479, 479, 491, 493, 497, 499, 505, 510, 513, 519, 529, 530, 759, 762, 764, 767]}, "(0, ζ, 0)": {"ζ = 0": [0, 0, 0, 112, 116, 139, 143, 145, 148, 150, 166, 175, 184, 186, 188, 196, 196, 201, 203, 209, 217, 229, 234, 237, 258, 270, 272, 280, 280, 291, 310, 322, 331, 343, 360, 366, 368, 369, 372, 382, 439, 441, 442, 445, 445, 450, 460, 477, 481, 500, 506, 521, 522, 522, 529, 533, 727, 746, 762, 789], "ζ = 1/4*": [67, 70, 115, 121, 127, 134, 138, 144, 152, 158, 159, 176, 183, 185, 189, 189, 201, 206, 216, 217, 227, 245, 247, 252, 262, 273, 278, 289, 301, 304, 307, 317, 336, 337, 347, 348, 362, 366, 378, 398, 412, 427, 434, 442, 459, 463, 469, 481, 496, 496, 503, 509, 516, 523, 530, 535, 737, 747, 760, 787], "ζ = 1/2": [109, 109, 117, 117, 123, 123, 138, 138, 163, 163, 167, 167, 179, 179, 210, 210, 218, 218, 223, 223, 241, 241, 253, 253, 270, 270, 299, 299, 308, 308, 317, 317, 332, 332, 346, 346, 358, 358, 388, 388, 411, 411, 423, 423, 478, 478, 489, 489, 497, 497, 500, 500, 513, 513, 532, 532, 752, 752, 767, 767]}, "(0, 0, ζ)": {"ζ = 0": [0, 0, 0, 111, 125, 140, 140, 145, 150, 164, 165, 175, 184, 186, 186, 188, 196, 202, 203, 209, 218, 229, 234, 249, 258, 264, 277, 279, 288, 291, 307, 322, 333, 343, 345, 360, 368, 369, 372, 382, 435, 442, 443, 445, 445, 450, 462, 477, 481, 495, 505, 521, 522, 522, 529, 533, 727, 744, 762, 789], "ζ = 1/4*": [47, 51, 89, 105, 117, 134, 135, 147, 162, 171, 175, 178, 183, 186, 188, 191, 200, 200, 202, 211, 215, 227, 238, 249, 256, 264, 268, 282, 286, 294, 303, 325, 331, 342, 342, 355, 363, 367, 378, 381, 434, 438, 443, 447, 452, 461, 470, 477, 481, 495, 505, 515, 520, 521, 523, 531, 731, 743, 767, 787], "ζ = 1/2": [84, 84, 91, 91, 129, 129, 156, 156, 160, 160, 179, 179, 187, 187, 191, 191, 193, 193, 203, 203, 233, 233, 247, 247, 260, 260, 268, 268, 289, 289, 321, 321, 330, 330, 336, 336, 368, 368, 382, 382, 434, 434, 443, 443, 465, 465, 484, 484, 489, 489, 505, 505, 513, 513, 527, 527, 739, 739, 778, 778]}}, "density_of_states": {"bin_width_cm-1": 40, "percent_of_modes": [0, 1, 5, 11, 9, 10, 9, 8, 8, 7, 6, 4, 11, 5, 0, 0, 0, 0, 4, 3]}, "mean_frequency_cm-1": 335, "mean_frequency_by_element_cm-1": {"Ca": 206, "Zr": 228, "Ti": 301, "O": 402}, "debye_temperature_of_the_mean_frequency_K": 643, "widest_gap_cm-1": 192, "branch_groups": [{"branches": 56, "range_cm-1": [0, 535], "kinetic_energy_percent": {"O": 58, "Ca": 21, "Zr": 11, "Ti": 10}}, {"branches": 4, "range_cm-1": [727, 789], "kinetic_energy_percent": {"O": 94}}], "zero_point_energy_meV_per_atom": 62.3, "vibrational_free_energy_meV_per_atom": {"50 K": 62, "100 K": 61, "200 K": 53, "298 K": 36, "600 K": -50, "1000 K": -222}, "vibrational_entropy_J_per_K_mol_atoms": {"50 K": 0.8, "100 K": 4.0, "200 K": 12.3, "298 K": 19.4, "600 K": 34.7, "1000 K": 46.9}, "isochoric_heat_capacity_J_per_K_mol_atoms": {"50 K": 2.2, "100 K": 7.8, "200 K": 15.9, "298 K": 19.7, "600 K": 23.4, "1000 K": 24.4}, "isochoric_specific_heat_at_298_K_J_per_g_K": 0.626, "mean_on_site_force_constant_N_per_m": {"Ca": 119, "Zr": 362, "Ti": 310, "O": 179}, "rms_displacement_along_one_axis_at_298_K_Å": {"Ca": 0.084, "Zr": 0.059, "Ti": 0.063, "O": 0.081}, "rms_displacement_along_one_axis_at_0_K_Å": {"Ca": 0.049, "Zr": 0.033, "Ti": 0.039, "O": 0.057}, "rms_displacement_by_axis_at_298_K_Å": {"Ca": {"a": 0.083, "b": 0.081, "c": 0.087}, "Zr": {"a": 0.06, "b": 0.059, "c": 0.06}, "Ti": {"a": 0.064, "b": 0.063, "c": 0.062}, "O": {"a": 0.079, "b": 0.08, "c": 0.081}}}, "ground_state": {"method": "r²SCAN", "program": "dft", "energy_above_hull_meV_per_atom": 13, "magnetic_order": "none"}, "notes_on_the_results": {"notes": ["The optical frequencies at Γ are without the shift of the longitudinal modes, which takes none above the highest.", "The zone's boundary is listed only where a wave doubles the cell. The softest mode there has 39% of its kinetic energy on Zr, 24% on Ca, 23% on O and 14% on Ti, and moves the atoms mostly along a. Zr moves furthest."]}, "run_times": {"this_property": ["r²SCAN single point (20 atoms, 64 k-points): 21 s on 4 vCPUs (AMD EPYC).", "r²SCAN single point, 144 runs: from 9 s (20 atoms, 64 k-points) to 38 s (40 atoms, 32 k-points) on 16 vCPUs, summing to 42 min.", "r²SCAN DFPT permittivity and Born charges with their ground state (20 atoms, 36 k-points, further k-points of its own for the field's response): 25 s on 16 vCPUs (AMD EPYC).", "phonopy, phonon spectrum and thermal properties from given force constants (20 atoms): 6 s on 4 vCPUs (AMD EPYC).", "phonopy, phonon density of states from given force constants (20 atoms): 3 s on 4 vCPUs (AMD EPYC).", "phonopy, phonon dispersion from given force constants (20 atoms): 2 s on 4 vCPUs (AMD EPYC).", "Together these used 11 vCPU-hours."]}}